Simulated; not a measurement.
{"formula": "Ba2ScNbS6", "space_group": "R-3m", "property": "band gap under pressure", "method": {"name": "r²SCAN, from cells of slightly less and more volume with the shape and atoms relaxed, at 0 K", "program": "dft", "known_error": "In our tests of r²SCAN on nine mostly stiff crystals without moments, the gap's dE/d ln V was on average 1.0 eV from the measured one and its dE/dP 7 meV per GPa, though a soft crystal's error per GPa can be many times that."}, "caution": "Some of these results are doubtful; see the notes after them.", "values": {"gap_slope_with_pressure_meV_per_GPa": -45.5, "gap_slope_with_log_volume_eV": 2.61, "least_direct_gap_slope_with_log_volume_eV": 2.61, "hydrostatic_bulk_modulus_GPa": 57.5}, "structure": {"cell": {"a": 6.945, "c": 35.301}, "sites": [["Ba", "6c", 0, 0, 0.1274], ["Ba", "6c", 0, 0, 0.2919], ["Sc", "6c", 0, 0, 0.4129], ["Nb", "3a", 0, 0, 0], ["Nb", "3b", 0, 0, 0.5], ["S", "18h", 0.1633, 0.8367, 0.04], ["S", "18h", 0.1656, 0.8344, 0.4588]], "relaxed_in": "r²SCAN", "starting_structure": "a calculated one from the Alexandria database"}, "ground_state": {"method": "r²SCAN", "program": "dft", "energy_above_hull_meV_per_atom": 45, "band_gap_eV": 0.19, "magnetic_order": "none"}, "notes_on_the_results": {"notes": ["With 1% less and more volume (steps of 0.01 in ln V), and the shape and atoms relaxed, the pressure changes by +0.59 and −0.56 GPa, which is a bulk modulus of 57.5 GPa. Each 1% of volume changes a by 0.35% and c by 0.29%.", "The r²SCAN gap changes by −27 meV when squeezed and by +25 meV when stretched, so dE/d ln V is 2.61 eV and dE/dP is −45.5 meV per GPa.", "The gap stays direct, so the least direct gap has nearly the same slope.", "A small strain leads to a lower energy, so the structure may be unstable, and these results are for it with its symmetry kept.", "The remaining notes are on the crystal's structure and ground state.", "In r²SCAN, a gap as narrow as this crystal's is often half the real one, or less."]}, "run_times": {"this_property": ["r²SCAN relaxation in a fixed cell, 5 runs (20 atoms, 108 k-points): from 11 s (1 step) to 22 s (5 steps) on 16 vCPUs (AMD EPYC), summing to 88 s.", "r²SCAN single point with band energies, 3 runs (20 atoms, 49 k-points, bands at 35 k-points): 9 to 11 s each on 16 vCPUs (AMD EPYC), summing to 30 s.", "Together these used 31 vCPU-minutes."]}}